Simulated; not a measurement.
{"material": "amorphous SiO₂/largely crystalline HfO₂ with an oxide layer of 75% Ge and 25% Ca", "family": "dipole layers between amorphous silica and largely crystalline hafnia", "design": {"dopant": "Ge", "codopant": "Ca", "share": 25}, "added_cations_1e14_per_cm2": {"Ca": 1.81, "Ge": 5.44}, "method": "Learned potentials made this structure. NEP89 quenched the two films, and PET-MAD relaxed them, and then, with every mass set to 25 u, melted the middle of the stack at 5000 K, held it at 3200 K for 4.5 ps, cooled it to 1400 K in 9 ps and then to 100 K, and relaxed it. r²SCAN at 500 eV (PAW, Γ point, dipole correction) then relaxed it for up to 12 steps, towards 0.12 eV/Å. Atoms tagged 0 stayed where the potentials put them, and those tagged 2 moved as one body. The undoped stacks' and crystalline oxides' values were calculated beforehand in the DFT code, with the same PAW files. A threshold shift is the vacuum step of a blank, which is the same stack with a layer of HfO₂, less this stack's.", "check_against_measurements": "This method missed its check: for six elements, differences between mean shifts were 0.32 V off, where 0.25 was allowed and predicting no change gives 0.44. That supports a large change's direction, and not its size. The other quantities are unchecked. No measured shift was compared for Ca. No measured shift was compared for Ge.", "limits": "There is no silicon channel, gate metal or fixed charge, and the layer was put at the interface by hand. The potentials have no explicit long-range electrostatics. PET-MAD's energies favour large dipoles more than r²SCAN's do, so it probably exaggerates differences between layers. The slab's free faces can set its gap. The melt's height is fixed by an assumed volume for each oxide, which the added thickness mostly repeats.", "note": "This is one small glass. Its step scatters from glass to glass by 0.6 to 1.2 V, depending on the layer, so only the mean of many is a prediction. A state's shares are as the DFT code divides it among the atoms, and another division would give other shares.", "zero_of_the_shifts": "The blank only adds HfO₂ to HfO₂, which should shift nothing, yet its vacuum step lies 0.26 ± 0.05 V from that of the stack with no layer, for an unknown cause. So the zero of these shifts is unsure by about that much, and those from the blank were mostly more negative than the measured ones. This layer's mean shift is negative from the blank and positive from the stack with no layer, so the calculation doesn't show which way it moves a threshold.", "threshold_shift_of_all_cells_V": {"mean": -0.26, "standard_error": 0.087, "cells": 128, "mean_from_the_stack_with_no_layer": 0.005}, "r2SCAN": {"vacuum_step_hafnia_less_silica_eV": -0.795, "slab_gap_eV": 3.434, "highest_filled_state_shares": {"O": 0.94, "Si": 0.0, "Hf": 0.06, "Ge": 0.0, "Ca": 0.0}, "lowest_empty_state_shares": {"O": 0.57, "Si": 0.01, "Hf": 0.11, "Ge": 0.29, "Ca": 0.02}, "threshold_shift_V": -0.88, "largest_force_left_eV_per_angstrom": 0.121, "dopants": {"Ca": {"effective_coordination_number": 4.71, "oxygen_bond_angstrom": 2.339, "share_of_its_oxygens_on_Si": 0.1, "share_of_its_oxygens_on_Hf": 0.7}, "Ge": {"effective_coordination_number": 4.05, "oxygen_bond_angstrom": 1.759, "share_of_its_oxygens_on_Si": 0.21, "share_of_its_oxygens_on_Hf": 0.53}}, "Si_O_Si_bridges": 45, "oxygens_on_one_Si": 6, "O_O_bonds": 0}, "structure_from_the_learned_potentials": {"cell_angstrom": [10.5, 10.5, 29.0], "elements": "O O O Si O O O Si Si Si O O O O Si O O O O O O O O O O Si Si O O O Si Si O Si O O Si O O O Si Si Si O Si O O Si O O O O O O O O Si O Si O O Si Si O Si O Si Si O Si O O O Hf O O Hf O O Hf O O O Hf O O Hf Hf Hf O O Hf Hf O O O Hf Hf O O O O O O O Hf O Hf Hf Hf O O O O O O O Hf O O Hf O O Hf O Hf O O O Hf Hf O Hf O O O O O O O O Hf Hf O O Ge Ge Ge Ge O O O Ge O O O O O Ca Ca O O Ge O O O", "tags": "1001110110101101100000101001101011100010000010100111001000101100001101112212211111121222211122112122221221111212122211112211211111112121122221211111111111111111111111", "positions_angstrom": [[8.35, 10.379, 12.0], [8.244, 7.063, 5.154], [1.873, 1.411, 6.973], [3.638, 4.118, 13.272], [3.24, 5.453, 12.491], [2.6, 6.358, 10.123], [1.326, 9.439, 7.242], [6.879, 6.422, 10.795], [10.043, 2.808, 9.614], [7.905, 9.722, 8.449], [7.552, 2.532, 12.164], [9.821, 8.393, 6.432], [7.663, 7.836, 11.004], [0.488, 3.528, 15.61], [4.308, 3.884, 6.362], [1.896, 1.338, 10.844], [5.739, 3.097, 10.272], [9.495, 9.501, 8.779], [7.973, 9.884, 5.238], [5.726, 4.216, 5.639], [7.394, 2.097, 5.506], [3.8, 10.243, 7.467], [9.864, 1.681, 13.232], [7.485, 3.846, 7.555], [7.327, 5.832, 9.361], [7.238, 3.66, 5.943], [0.405, 1.994, 6.722], [0.799, 3.49, 10.413], [7.474, 5.598, 12.102], [1.698, 5.361, 7.709], [4.849, 10.374, 12.469], [2.68, 9.256, 8.09], [3.315, 3.737, 10.43], [2.359, 10.319, 10.987], [9.376, 1.694, 10.542], [7.784, 0.582, 7.568], [1.443, 4.853, 6.178], [3.001, 4.612, 5.668], [5.173, 3.794, 12.83], [8.394, 4.509, 5.164], [8.338, 4.94, 8.413], [3.43, 1.327, 7.363], [1.965, 6.646, 8.648], [0.536, 7.417, 8.705], [7.314, 9.389, 11.274], [4.382, 4.26, 7.966], [9.204, 4.166, 9.479], [0.031, 8.687, 7.835], [7.431, 8.528, 7.411], [2.135, 9.553, 9.603], [3.949, 10.268, 11.146], [6.041, 9.314, 12.278], [0.649, 3.451, 6.086], [0.347, 5.81, 5.375], [7.004, 9.93, 9.766], [4.195, 2.248, 6.275], [9.213, 5.822, 5.69], [9.158, 5.789, 7.317], [5.984, 2.742, 11.877], [9.852, 1.128, 5.842], [3.422, 7.867, 12.207], [2.109, 2.902, 11.113], [8.248, 0.815, 6.015], [3.086, 7.684, 8.029], [8.273, 8.459, 5.995], [10.147, 2.132, 8.118], [3.657, 6.51, 11.356], [4.41, 3.307, 9.324], [3.798, 1.894, 8.835], [8.824, 1.468, 12.063], [1.604, 9.778, 12.365], [5.233, 6.461, 10.88], [9.22, 0.984, 21.57], [5.297, 9.821, 22.271], [3.359, 4.274, 14.838], [4.023, 2.678, 23.469], [5.496, 6.142, 21.958], [0.415, 9.941, 19.567], [9.548, 7.94, 21.195], [3.52, 5.121, 19.512], [9.197, 5.336, 17.598], [2.395, 8.4, 17.839], [8.891, 5.548, 14.697], [2.916, 7.704, 23.215], [4.419, 10.128, 17.71], [1.128, 4.354, 21.776], [5.39, 2.608, 21.928], [7.85, 0.942, 23.107], [0.459, 6.351, 21.758], [5.218, 6.017, 19.726], [10.01, 5.877, 19.894], [7.357, 1.994, 19.056], [2.676, 4.357, 23.078], [3.477, 9.659, 23.664], [9.0, 3.739, 21.276], [7.286, 6.744, 20.92], [0.058, 2.553, 22.035], [0.952, 1.704, 18.194], [6.095, 8.09, 22.76], [6.945, 5.929, 23.456], [3.882, 4.262, 21.433], [6.41, 4.327, 21.551], [9.208, 2.56, 17.833], [8.81, 9.463, 23.069], [1.222, 8.299, 22.306], [0.782, 6.304, 18.361], [7.596, 8.016, 18.432], [4.241, 1.758, 17.708], [9.632, 3.998, 19.345], [8.071, 7.563, 22.63], [5.448, 2.13, 19.428], [9.219, 2.612, 23.588], [7.584, 2.985, 15.447], [1.545, 2.687, 23.641], [1.646, 6.113, 23.519], [1.2, 0.696, 22.1], [5.21, 9.366, 19.945], [6.359, 9.539, 18.326], [2.35, 2.119, 16.716], [3.712, 3.678, 18.123], [10.307, 9.792, 21.507], [3.95, 7.732, 21.557], [0.187, 0.342, 17.068], [7.175, 6.103, 19.008], [6.234, 10.499, 23.846], [9.16, 3.994, 16.12], [10.312, 7.823, 17.597], [0.293, 2.407, 19.963], [1.983, 6.362, 20.046], [3.256, 9.567, 19.231], [2.302, 4.213, 16.513], [6.855, 0.309, 14.545], [7.982, 4.255, 22.954], [6.591, 1.086, 17.347], [6.513, 0.88, 21.542], [1.21, 6.176, 16.116], [6.119, 5.944, 17.239], [6.744, 2.694, 23.437], [9.375, 5.988, 22.966], [3.9, 0.882, 21.593], [4.101, 5.97, 23.477], [9.584, 9.544, 18.083], [2.775, 1.078, 23.239], [7.543, 4.025, 19.133], [5.321, 1.386, 12.445], [5.603, 6.883, 15.931], [6.5, 1.676, 15.61], [7.455, 9.258, 15.057], [2.53, 7.409, 16.367], [2.956, 5.959, 17.636], [6.045, 6.172, 14.403], [1.018, 4.182, 18.241], [2.678, 8.835, 13.439], [7.988, 0.02, 19.102], [8.793, 9.421, 16.105], [3.984, 7.284, 15.448], [4.828, 2.029, 15.768], [1.757, 8.419, 14.874], [10.048, 7.548, 15.346], [1.108, 1.671, 14.434], [6.201, 8.589, 16.151], [2.469, 3.012, 12.734], [7.631, 6.228, 13.715], [8.072, 8.004, 13.941], [2.685, 0.94, 18.994], [3.956, 10.008, 13.802]]}, "structure_after_r2SCAN": {"cell_angstrom": [10.5, 10.5, 29.0], "elements": "O O O Si O O O Si Si Si O O O O Si O O O O O O O O O O Si Si O O O Si Si O Si O O Si O O O Si Si Si O Si O O Si O O O O O O O O Si O Si O O Si Si O Si O Si Si O Si O O O Hf O O Hf O O Hf O O O Hf O O Hf Hf Hf O O Hf Hf O O O Hf Hf O O O O O O O Hf O Hf Hf Hf O O O O O O O Hf O O Hf O O Hf O Hf O O O Hf Hf O Hf O O O O O O O O Hf Hf O O Ge Ge Ge Ge O O O Ge O O O O O Ca Ca O O Ge O O O", "tags": "1001110110101101100000101001101011100010000010100111001000101100001101112212211111121222211122112122221221111212122211112211211111112121122221211111111111111111111111", "positions_angstrom": [[8.405, 10.304, 11.949], [8.244, 7.063, 5.154], [1.873, 1.411, 6.973], [3.719, 4.095, 13.187], [3.293, 5.456, 12.458], [2.565, 6.322, 10.112], [1.326, 9.439, 7.242], [6.845, 6.412, 10.658], [10.054, 2.81, 9.615], [7.905, 9.722, 8.449], [7.592, 2.471, 12.078], [9.821, 8.393, 6.432], [7.642, 7.813, 10.882], [0.609, 3.409, 15.35], [4.308, 3.884, 6.362], [1.929, 1.358, 10.784], [5.792, 3.089, 10.179], [9.495, 9.501, 8.779], [7.973, 9.884, 5.238], [5.726, 4.216, 5.639], [7.394, 2.097, 5.506], [3.8, 10.243, 7.467], [9.841, 1.614, 13.249], [7.485, 3.846, 7.555], [7.277, 5.865, 9.217], [7.238, 3.66, 5.943], [0.405, 1.994, 6.722], [0.814, 3.507, 10.395], [7.489, 5.493, 11.851], [1.698, 5.361, 7.709], [4.876, 10.368, 12.395], [2.68, 9.256, 8.09], [3.341, 3.746, 10.398], [2.378, 10.342, 10.95], [9.451, 1.657, 10.538], [7.784, 0.582, 7.568], [1.443, 4.853, 6.178], [3.001, 4.612, 5.668], [5.241, 3.783, 12.701], [8.394, 4.509, 5.164], [8.338, 4.94, 8.413], [3.43, 1.327, 7.363], [1.965, 6.646, 8.648], [0.536, 7.417, 8.705], [7.33, 9.356, 11.22], [4.382, 4.26, 7.966], [9.174, 4.154, 9.5], [0.031, 8.687, 7.835], [7.431, 8.528, 7.411], [2.112, 9.552, 9.589], [3.971, 10.245, 11.075], [6.06, 9.284, 12.227], [0.649, 3.451, 6.086], [0.347, 5.81, 5.375], [6.992, 9.96, 9.749], [4.195, 2.248, 6.275], [9.213, 5.822, 5.69], [9.158, 5.789, 7.317], [6.039, 2.72, 11.774], [9.852, 1.128, 5.842], [3.433, 7.874, 12.09], [2.132, 2.916, 11.091], [8.248, 0.815, 6.015], [3.086, 7.684, 8.029], [8.273, 8.459, 5.995], [10.147, 2.132, 8.118], [3.663, 6.491, 11.3], [4.428, 3.302, 9.301], [3.798, 1.894, 8.835], [8.858, 1.408, 12.038], [1.643, 9.806, 12.329], [5.212, 6.459, 10.76], [9.316, 1.005, 21.203], [5.393, 9.842, 21.903], [3.559, 4.259, 14.759], [4.119, 2.699, 23.101], [5.592, 6.162, 21.591], [0.363, 10.075, 19.137], [9.657, 7.974, 20.805], [3.575, 5.071, 19.16], [9.32, 5.188, 17.21], [2.411, 8.242, 17.61], [8.95, 5.38, 14.392], [3.012, 7.725, 22.847], [4.523, 9.894, 17.425], [1.224, 4.375, 21.408], [5.486, 2.629, 21.561], [7.946, 0.962, 22.739], [0.555, 6.371, 21.391], [5.285, 5.992, 19.382], [10.058, 5.858, 19.538], [7.413, 1.894, 18.869], [2.772, 4.378, 22.71], [3.573, 9.68, 23.296], [9.094, 3.728, 20.895], [7.386, 6.74, 20.554], [0.154, 2.573, 21.668], [1.014, 1.323, 18.051], [6.192, 8.11, 22.392], [7.041, 5.95, 23.088], [3.978, 4.282, 21.065], [6.507, 4.348, 21.184], [9.402, 2.418, 17.539], [8.906, 9.483, 22.701], [1.318, 8.32, 21.938], [0.881, 6.322, 18.081], [7.709, 7.899, 18.054], [4.27, 1.609, 17.512], [9.78, 3.94, 18.963], [8.167, 7.584, 22.262], [5.513, 2.101, 19.188], [9.315, 2.632, 23.22], [7.559, 2.898, 15.232], [1.641, 2.708, 23.273], [1.743, 6.134, 23.152], [1.296, 0.716, 21.732], [5.434, 9.312, 19.67], [6.473, 9.422, 17.983], [2.36, 1.956, 16.606], [3.788, 3.548, 17.875], [10.404, 9.812, 21.139], [4.046, 7.752, 21.189], [0.272, 0.207, 16.605], [7.245, 5.999, 18.672], [6.33, 10.519, 23.478], [9.253, 3.802, 15.802], [10.339, 7.754, 17.235], [0.483, 2.413, 19.643], [2.096, 6.407, 19.748], [3.465, 9.294, 18.985], [2.345, 4.071, 16.305], [6.855, 0.244, 14.313], [8.078, 4.276, 22.586], [6.6, 1.027, 17.136], [6.609, 0.901, 21.174], [1.3, 6.067, 15.864], [6.181, 5.861, 16.922], [6.84, 2.715, 23.069], [9.471, 6.008, 22.598], [3.996, 0.903, 21.225], [4.197, 5.99, 23.11], [9.583, 9.459, 17.624], [2.872, 1.098, 22.871], [7.652, 3.91, 18.749], [5.343, 1.374, 12.317], [5.622, 6.785, 15.62], [6.481, 1.592, 15.394], [7.47, 9.158, 14.69], [2.613, 7.288, 16.103], [3.166, 5.892, 17.284], [6.066, 6.067, 14.105], [1.199, 4.295, 18.056], [2.734, 8.818, 13.352], [8.079, -0.073, 18.738], [8.827, 9.356, 15.709], [4.036, 7.315, 15.125], [4.794, 1.87, 15.553], [1.772, 8.38, 14.736], [10.095, 7.366, 15.042], [1.034, 1.281, 14.543], [6.279, 8.467, 15.819], [2.538, 3.008, 12.684], [7.67, 6.08, 13.472], [8.12, 7.852, 13.658], [2.822, 0.641, 18.789], [3.987, 10.007, 13.72]]}, "run_times": ["melt and quench of 2 cells with the learned potential PET-MAD, 64 runs (166 atoms): 2,285 to 4,811 s each on 4 vCPUs (AMD EPYC, Intel Xeon).", "r²SCAN relaxation, 128 runs (166 atoms): 95 to 694 s each on 16 vCPUs (AMD EPYC, Intel Xeon).", "HSE06 single point, 4 runs (166 atoms): 393 to 558 s each on 16 vCPUs (AMD EPYC)."]}